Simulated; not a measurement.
{"formula": "La2AgGaSe5", "space_group": "Cmc2_1", "property": "effective masses", "method": {"name": "r²SCAN+rVV10 without spin–orbit coupling or phonons, as the bare bands' conductivity masses, averaged over each edge's carriers at 300 K", "program": "The DFT code and BoltzTraP2 26.3.1", "known_error": "In our tests against HSE06 with spin–orbit coupling, r²SCAN's mean masses were 8% off for the electrons of 12 semiconductors and 13% off for the holes of nine, which were mostly too light."}, "notes": ["A carrier's mass is the harmonic mean over directions.", "The distance to the next band is the least at one k-point, among the states within 0.1 eV of the edge.", "Coordinates of k are in the reciprocal axes of the conventional cell.", "The remaining notes are on the crystal's structure and ground state.", "r²SCAN+rVV10 puts Cu's and Ag's filled d levels too high, so such a compound's gap is typically 0.6 to 1.1 eV too narrow, and can close."], "structure": {"cell": {"a": 4.09, "b": 18.306, "c": 11.898}, "sites": [["Ag", "4a", 0, 0.2245, 0], ["La", "4a", 0, 0.1214, 0.3393], ["La", "4a", 0, 0.1277, 0.7219], ["Ga", "4a", 0, 0.4315, 0.5717], ["Se", "4a", 0, 0.0409, 0.9642], ["Se", "4a", 0, 0.2909, 0.348], ["Se", "4a", 0, 0.3157, 0.6658], ["Se", "4a", 0, 0.3671, 0.0267], ["Se", "4a", 0, 0.4979, 0.748]], "relaxed_in": "r²SCAN+rVV10", "starting_structure": "a calculated one from the Alexandria database"}, "values": {"electron_mass_mₑ": 0.42, "electron_masses_by_direction_mₑ": {"along a": 0.17, "along c": 1.0, "along b": 2.4}, "electron_density_of_states_mass_mₑ": 0.68, "effective_density_of_conduction_states_at_300_K_per_cm3": 1.4e+19, "conduction_bottom_at": "Γ", "distance_to_the_next_conduction_band_eV": 0.3, "hole_mass_mₑ": 1.6, "hole_masses_by_direction_mₑ": {"along c": 1.0, "along a": 1.5, "along b": 4.8}, "hole_density_of_states_mass_mₑ": 3.6, "effective_density_of_valence_states_at_300_K_per_cm3": 1.7e+20, "valence_top_at": "near k = (0.2, 1, 0)", "distance_to_the_next_valence_band_eV": 0.0}, "ground_state": {"method": "r²SCAN+rVV10", "program": "dft", "energy_above_hull_meV_per_atom": 25, "magnetic_order": "none"}, "run_times": {"this_property": ["r²SCAN+rVV10 single point with band energies, 6 runs (18 atoms, 24 k-points): from 11 s (bands at 28 k-points) to 2.2 min (bands at 320 k-points) on 16 vCPUs (AMD EPYC), summing to 8.9 min.", "r²SCAN+rVV10 single point with band energies (18 atoms, 24 k-points, bands at 1 k-point): 16 s on 4 vCPUs (AMD EPYC).", "BoltzTraP2, band interpolation and Boltzmann transport (18 atoms, 6 bands, 662 irreducible k-points): 16 s on 4 vCPUs (AMD EPYC).", "Together these used 2.4 vCPU-hours."]}}